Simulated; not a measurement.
{"formula": "Cu4AuZn8", "space_group": "I4/mmm", "property": "Mössbauer parameters", "of": {"nucleus": "197Au"}, "method": {"name": "r²SCAN", "program": "dft", "known_error": "Those of linear gold(I) were 11 to 38% too small, and those of square-planar gold(III) up to 1.9 mm/s off, most of all where the measured one is near zero."}, "notes": ["Spin–orbit coupling is left out, which can move the gradients at and beside Au. In our tests it moved some heavy elements' by next to nothing, and Bi's in Bi₂Se₃ by over half."], "structure": {"cell": {"a": 8.484, "c": 4.932}, "sites": [["Cu", "8f", 0.25, 0.25, 0.25], ["Au", "2a", 0, 0, 0], ["Zn", "8i", 0.3371, 0, 0], ["Zn", "8j", 0.2847, 0.5, 0]], "relaxed_in": "r²SCAN", "starting_structure": "a calculated one from the Alexandria database"}, "values": {"sites": {"Au": {"isomer_shift_mm_per_s": null, "quadrupole_splitting_mm_per_s": -0.15, "Vzz_1e21_V_per_m2": -1.38, "asymmetry": 0, "Vzz_axis": "along c"}}}, "ground_state": {"method": "r²SCAN", "program": "dft", "energy_above_hull_meV_per_atom": 63, "magnetic_order": "none"}, "notes_on_the_results": {"notes": ["The parameters are for atoms at rest. Velocities are for the γ ray of 77.3 keV. The splitting has the sign of eQVzz, for the ground level's tabulated quadrupole moment Q of +547 mb (Stone, IAEA, INDC(NDS)-0833, 2021).", "At Au the isomer shift comes out as −0.35 mm/s.", "At Au, a coarser mesh of k-points changes the quadrupole splitting by 0.03 mm/s.", "By Löwdin's projections in the DFT code, Au's d orbitals hold 9.80 electrons, and dxy + dx²−y² − (dxz + dyz)/2 − dz² is 0.00, with z along the axis of Vzz. These counts move charge from anions to cations, so they compare only between sites with like neighbours, and to about 0.03 electron. A positive imbalance makes Vzz more positive, but uneven p orbitals, which aren't counted, often outweigh it.", "The isomer shift is against a source in Pt, from the density at the nucleus by a straight line that is fitted to the measured shifts of 12 sites. It misses those by nearly a fifth of their range, so the shift isn't given as a value."]}, "run_times": {"this_property": ["r²SCAN single point with electric field gradients (13 atoms, 1,215 k-points): 38 s on 4 vCPUs (Intel Xeon).", "r²SCAN single point with electric field gradients on a coarser k-mesh as a check (13 atoms, 500 k-points): 18 s on 4 vCPUs (Intel Xeon).", "r²SCAN single point (13 atoms, 500 k-points): 84 s on 4 vCPUs (Intel Xeon).", "Together these used 9.3 vCPU-minutes."]}}